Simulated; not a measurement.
{"material": "amorphous SiO₂/largely crystalline HfO₂ with an oxide layer of 50% Gd and 50% Ta", "family": "dipole layers between amorphous silica and largely crystalline hafnia", "design": {"dopant": "Gd", "codopant": "Ta", "share": 50}, "added_cations_1e14_per_cm2": {"Gd": 3.63, "Ta": 3.63}, "method": "Learned potentials made this structure. NEP89 quenched the two films, and PET-MAD relaxed them, and then, with every mass set to 25 u, melted the middle of the stack at 5000 K, held it at 3200 K for 4.5 ps, cooled it to 1400 K in 9 ps and then to 100 K, and relaxed it. r²SCAN in VASP at 420 eV (PAW, Γ point, dipole correction) then relaxed it for up to 12 steps, towards 0.12 eV/Å. Atoms tagged 0 stayed where the potentials put them, and those tagged 2 moved as one body. A threshold shift is the vacuum step of a blank, which is the same stack with a layer of HfO₂, less this stack's. The learned potential is poor for open 4f shells, so it melted Y in place of Gd, and only the DFT relaxation tells the two apart. There Gd is trivalent, with its 4f electrons held in the core, so their levels are left out of the gap. Our DFT code has no PAW file of Eu, Gd or Yb with 4f in the core, so VASP calculated these cells. The undoped ones are our DFT code's.", "check_against_measurements": "This method missed its check: for six elements, differences between mean shifts were 0.32 V off, where 0.25 was allowed and predicting no change gives 0.44. That supports a large change's direction, and not its size. The other quantities are unchecked. Measured with Gd alone, in other stacks: about −0.35 V from a cap of unknown dose, though +0.11 V without the gate's silicon overlayer (Caraveo-Frescas et al., Applied Physics Letters, 2012).", "limits": "There is no silicon channel, gate metal or fixed charge, and the layer was put at the interface by hand. The potentials have no explicit long-range electrostatics. PET-MAD's energies favour large dipoles more than r²SCAN's do, so it probably exaggerates differences between layers. The slab's free faces can set its gap. The melt's height is fixed by an assumed volume for each oxide, which the added thickness mostly repeats.", "note": "This is one small glass. Its step scatters from glass to glass by 0.6 to 1.2 V, depending on the layer, so only the mean of many is a prediction. A state's shares are of its weight inside VASP's PAW spheres, and another division would give other shares.", "zero_of_the_shifts": "The blank only adds HfO₂ to HfO₂, which should shift nothing, yet its vacuum step lies 0.26 ± 0.05 V from that of the stack with no layer, for an unknown cause. So the zero of these shifts is unsure by about that much, and those from the blank were mostly more negative than the measured ones. This layer's mean shift is negative from the blank and positive from the stack with no layer, so the calculation doesn't show which way it moves a threshold.", "threshold_shift_of_all_cells_V": {"mean": -0.164, "standard_error": 0.07, "cells": 128, "mean_from_the_stack_with_no_layer": 0.1}, "r2SCAN": {"vacuum_step_hafnia_less_silica_eV": -0.853, "slab_gap_eV": 4.078, "highest_filled_state_shares": {"Si": 0.0, "O": 0.95, "Hf": 0.05, "Gd": 0.0, "Ta": 0.0}, "lowest_empty_state_shares": {"Si": 0.0, "O": 0.2, "Hf": 0.48, "Gd": 0.01, "Ta": 0.31}, "threshold_shift_V": -0.539, "largest_force_left_eV_per_angstrom": 0.158, "dopants": {"Gd": {"effective_coordination_number": 5.51, "oxygen_bond_angstrom": 2.286, "share_of_its_oxygens_on_Si": 0.37, "share_of_its_oxygens_on_Hf": 0.42}, "Ta": {"effective_coordination_number": 5.01, "oxygen_bond_angstrom": 1.938, "share_of_its_oxygens_on_Si": 0.12, "share_of_its_oxygens_on_Hf": 0.53}}, "Si_O_Si_bridges": 45, "oxygens_on_one_Si": 6, "O_O_bonds": 0}, "structure_from_the_learned_potentials": {"cell_angstrom": [10.5, 10.5, 29.0], "elements": "Si O O O O O O O O O Si Si O Si O O O O O Si O O Si Si Si O O Si O O O O O Si Si Si Si O O O Si O Si O O Si O Si O O O O O O O Si Si O O Si O Si Si O O Si O O O O O Si Hf Hf O Hf Hf O O O Hf O Hf O O O O O O O O O O O Hf Hf O O O O O O O O O O O Hf O O O Hf O Hf Hf O Hf O O Hf O Hf Hf O O Hf O O Hf O O Hf Hf O Hf O O O Hf O Hf O O Hf Gd O Gd O O O O Ta Ta O O Gd O O O Ta Gd O Ta O O O O O", "tags": "010010000000111110100001100110100011110101010110101010110010011000011110111212122212222222211122112221121221121212111212122211122111212111121221111111111111111111111111", "positions_angstrom": [[1.001, 0.464, 6.012], [0.887, 9.299, 9.691], [0.733, 9.462, 5.386], [10.414, 1.648, 5.671], [2.869, 8.707, 11.39], [9.079, 9.995, 8.349], [3.467, 5.588, 7.224], [7.79, 6.24, 5.024], [2.524, 7.428, 5.399], [0.857, 7.606, 7.337], [3.625, 1.691, 6.476], [9.263, 5.832, 5.607], [9.748, 2.11, 12.172], [4.245, 9.544, 11.537], [7.96, 0.464, 11.847], [3.95, 9.536, 20.422], [9.565, 5.963, 12.416], [1.061, 4.887, 7.574], [0.825, 10.376, 12.078], [0.24, 6.236, 7.967], [2.949, 3.075, 6.962], [9.174, 3.035, 7.704], [0.988, 7.881, 5.735], [7.21, 4.946, 10.892], [2.218, 3.813, 10.93], [4.939, 6.402, 5.076], [7.831, 2.153, 5.646], [0.79, 1.513, 12.275], [0.024, 6.3, 9.614], [4.55, 7.909, 7.156], [4.876, 2.054, 9.854], [6.599, 3.22, 7.704], [0.977, 0.293, 7.618], [2.572, 4.368, 7.837], [8.864, 1.42, 10.924], [0.049, 10.399, 8.873], [0.209, 6.23, 11.268], [7.483, 8.876, 10.162], [10.41, 6.859, 5.014], [5.501, 8.494, 11.86], [3.802, 6.824, 6.191], [7.921, 2.338, 9.957], [9.294, 2.764, 6.08], [7.977, 4.805, 9.459], [5.089, 1.95, 5.808], [6.392, 7.788, 10.702], [2.711, 4.089, 9.414], [7.906, 3.385, 8.681], [3.576, 3.557, 11.798], [3.947, 0.714, 7.709], [4.072, 0.126, 12.66], [9.305, 6.053, 7.231], [10.104, 1.017, 9.952], [6.349, 5.993, 7.186], [1.549, 2.351, 11.108], [5.011, 3.024, 11.155], [7.565, 9.588, 8.68], [6.233, 4.165, 5.249], [0.577, 7.736, 11.744], [6.339, 5.727, 5.579], [6.504, 0.295, 8.454], [4.978, 0.678, 8.984], [1.315, 9.066, 11.233], [2.498, 0.951, 5.564], [7.126, 8.416, 7.661], [6.422, 2.822, 6.117], [9.533, 4.225, 5.354], [7.87, 4.173, 12.133], [5.554, 7.209, 9.455], [1.328, 5.044, 11.475], [4.564, 10.01, 10.006], [5.906, 7.376, 7.891], [1.994, 1.589, 19.904], [8.753, 1.767, 19.188], [3.778, 3.564, 15.326], [8.899, 7.154, 23.557], [5.303, 3.63, 19.711], [1.896, 8.408, 21.973], [0.47, 7.988, 17.663], [1.899, 0.434, 22.167], [3.648, 9.82, 22.456], [5.398, 8.408, 21.975], [8.816, 5.444, 19.715], [0.152, 6.004, 23.98], [3.648, 3.197, 23.928], [8.899, 5.682, 22.171], [0.148, 8.444, 23.929], [5.397, 3.158, 21.971], [7.144, 3.196, 23.927], [7.148, 8.447, 23.932], [3.65, 0.757, 23.981], [4.073, 2.003, 20.13], [6.714, 1.98, 19.5], [7.135, 7.098, 14.103], [3.649, 4.569, 22.456], [0.148, 9.819, 22.459], [3.992, 5.052, 20.327], [5.608, 2.342, 12.471], [0.149, 3.196, 23.926], [7.148, 0.757, 23.986], [1.899, 3.159, 21.971], [7.008, 4.667, 20.314], [7.26, 4.225, 16.952], [3.649, 6.006, 23.984], [0.618, 3.04, 16.375], [8.898, 8.408, 21.975], [5.4, 0.433, 22.167], [4.259, 7.224, 20.364], [2.658, 7.367, 19.353], [5.397, 5.683, 22.168], [5.78, 10.3, 17.831], [7.148, 9.819, 22.461], [2.009, 5.468, 17.188], [1.9, 7.154, 23.555], [7.131, 0.466, 16.332], [9.644, 5.769, 17.8], [9.359, 7.784, 16.598], [8.898, 0.432, 22.172], [7.156, 7.439, 16.89], [5.399, 1.904, 23.555], [5.57, 7.433, 19.045], [8.898, 1.905, 23.556], [5.398, 7.154, 23.557], [7.147, 6.008, 23.981], [1.939, 3.103, 18.8], [5.223, 0.394, 19.692], [6.974, 9.911, 20.282], [0.149, 0.757, 23.982], [1.9, 1.906, 23.554], [0.036, 1.066, 19.87], [8.47, 0.693, 14.671], [1.131, 6.433, 18.649], [7.147, 4.57, 22.456], [9.185, 3.58, 18.82], [0.15, 4.57, 22.456], [1.438, 10.081, 16.129], [5.125, 5.905, 15.777], [0.204, 5.421, 20.28], [7.17, 8.582, 18.779], [1.901, 5.684, 22.164], [9.274, 4.112, 16.669], [3.644, 8.448, 23.926], [8.898, 3.158, 21.972], [2.511, 3.666, 16.981], [3.771, 1.873, 13.844], [9.209, 5.969, 15.413], [7.541, 2.376, 13.504], [8.728, 1.659, 17.159], [3.773, 0.864, 15.791], [8.984, 3.7, 14.599], [6.206, 2.112, 15.44], [8.293, 5.428, 13.82], [5.656, 4.019, 15.96], [1.397, 1.744, 13.752], [9.568, 8.716, 14.906], [8.086, 9.281, 13.525], [6.607, 4.474, 14.283], [5.725, 4.372, 10.642], [8.489, 7.36, 19.429], [5.861, 7.611, 15.607], [0.008, 1.068, 15.534], [4.668, 3.712, 17.751], [3.131, 10.016, 16.787], [7.158, 6.517, 11.338], [6.495, 9.49, 15.045], [2.863, 0.362, 18.475], [4.226, 8.498, 16.198], [8.383, 9.554, 17.402]]}, "structure_after_r2SCAN": {"cell_angstrom": [10.5, 10.5, 29.0], "elements": "Si O O O O O O O O O Si Si O Si O O O O O Si O O Si Si Si O O Si O O O O O Si Si Si Si O O O Si O Si O O Si O Si O O O O O O O Si Si O O Si O Si Si O O Si O O O O O Si Hf Hf O Hf Hf O O O Hf O Hf O O O O O O O O O O O Hf Hf O O O O O O O O O O O Hf O O O Hf O Hf Hf O Hf O O Hf O Hf Hf O O Hf O O Hf O O Hf Hf O Hf O O O Hf O Hf O O Hf Gd O Gd O O O O Ta Ta O O Gd O O O Ta Gd O Ta O O O O O", "tags": "010010000000111110100001100110100011110101010110101010110010011000011110111212122212222222211122112221121221121212111212122211122111212111121221111111111111111111111111", "positions_angstrom": [[1.001, 0.464, 6.012], [0.905, 9.343, 9.684], [0.733, 9.462, 5.386], [10.414, 1.648, 5.671], [2.869, 8.714, 11.388], [9.079, 9.995, 8.349], [3.467, 5.588, 7.224], [7.79, 6.24, 5.024], [2.524, 7.428, 5.399], [0.857, 7.606, 7.337], [3.625, 1.691, 6.476], [9.263, 5.832, 5.607], [9.881, 2.243, 12.065], [4.268, 9.524, 11.504], [8.192, 0.472, 11.808], [4.623, 10.127, 20.21], [9.769, 5.948, 12.334], [1.061, 4.887, 7.574], [0.906, 10.518, 12.03], [0.24, 6.236, 7.967], [2.949, 3.075, 6.962], [9.174, 3.035, 7.704], [0.988, 7.881, 5.735], [7.337, 4.981, 10.875], [2.392, 3.935, 10.921], [4.939, 6.402, 5.076], [7.831, 2.153, 5.646], [0.92, 1.663, 12.207], [0.105, 6.347, 9.603], [4.55, 7.909, 7.156], [4.921, 2.038, 9.873], [6.599, 3.22, 7.704], [0.977, 0.293, 7.618], [2.572, 4.368, 7.837], [8.989, 1.486, 10.861], [0.052, 10.414, 8.854], [0.377, 6.326, 11.228], [7.479, 8.902, 10.166], [10.41, 6.859, 5.014], [5.471, 8.443, 11.838], [3.802, 6.824, 6.191], [7.942, 2.341, 9.95], [9.294, 2.764, 6.08], [8.054, 4.821, 9.415], [5.089, 1.95, 5.808], [6.418, 7.785, 10.707], [2.844, 4.164, 9.394], [7.906, 3.385, 8.681], [3.73, 3.61, 11.793], [3.947, 0.714, 7.709], [4.114, 0.17, 12.564], [9.305, 6.053, 7.231], [10.197, 1.121, 9.852], [6.349, 5.993, 7.186], [1.653, 2.502, 11.026], [5.148, 3.024, 11.152], [7.565, 9.588, 8.68], [6.233, 4.165, 5.249], [0.523, 7.877, 11.734], [6.339, 5.727, 5.579], [6.504, 0.295, 8.454], [4.983, 0.671, 8.983], [1.347, 9.163, 11.225], [2.498, 0.951, 5.564], [7.126, 8.416, 7.661], [6.422, 2.822, 6.117], [9.533, 4.225, 5.354], [8.07, 4.223, 12.071], [5.586, 7.193, 9.457], [1.597, 5.246, 11.44], [4.56, 9.975, 9.964], [5.906, 7.376, 7.891], [2.702, 1.881, 19.721], [9.431, 2.066, 19.188], [4.282, 3.594, 15.335], [9.658, 7.748, 23.344], [6.006, 4.112, 19.586], [2.655, 9.003, 21.76], [1.156, 8.268, 17.379], [2.658, 1.028, 21.954], [4.407, 10.415, 22.243], [6.157, 9.003, 21.762], [9.583, 5.765, 19.521], [0.911, 6.599, 23.767], [4.407, 3.792, 23.715], [9.658, 6.276, 21.958], [0.908, 9.038, 23.716], [6.156, 3.752, 21.758], [7.904, 3.791, 23.714], [7.907, 9.041, 23.719], [4.409, 1.352, 23.768], [4.774, 2.415, 19.901], [7.418, 2.488, 19.476], [7.569, 7.208, 14.062], [4.408, 5.164, 22.243], [0.908, 10.413, 22.246], [4.714, 5.583, 20.147], [5.78, 2.361, 12.468], [0.908, 3.79, 23.712], [7.907, 1.351, 23.773], [2.658, 3.753, 21.758], [7.726, 5.178, 20.127], [7.791, 4.418, 16.936], [4.408, 6.601, 23.77], [1.137, 3.284, 16.282], [9.657, 9.003, 21.762], [6.16, 1.027, 21.954], [4.852, 7.785, 20.191], [3.379, 7.894, 18.996], [6.156, 6.278, 21.955], [6.544, 10.606, 17.836], [7.907, 10.414, 22.248], [2.706, 5.77, 17.014], [2.659, 7.748, 23.342], [7.717, 0.619, 16.236], [10.384, 5.998, 17.616], [9.951, 7.904, 16.483], [9.657, 1.027, 21.959], [7.742, 7.649, 16.883], [6.158, 2.498, 23.342], [6.293, 7.935, 19.043], [9.657, 2.499, 23.343], [6.157, 7.748, 23.344], [7.906, 6.602, 23.768], [2.488, 3.473, 18.745], [6.077, 0.896, 19.624], [7.905, 10.452, 20.092], [0.908, 1.351, 23.769], [2.659, 2.5, 23.341], [0.733, 1.359, 19.852], [8.991, 0.794, 14.582], [1.868, 6.8, 18.429], [7.906, 5.164, 22.243], [9.857, 3.862, 18.714], [0.909, 5.164, 22.242], [2.086, 10.274, 15.678], [5.682, 6.048, 15.824], [0.966, 5.846, 20.093], [7.941, 8.95, 18.686], [2.66, 6.278, 21.952], [9.798, 4.311, 16.566], [4.404, 9.042, 23.713], [9.657, 3.753, 21.76], [3.002, 3.92, 16.913], [3.951, 1.901, 13.83], [9.621, 6.079, 15.332], [7.821, 2.434, 13.458], [9.294, 1.832, 17.187], [4.545, 0.842, 15.676], [9.348, 3.79, 14.553], [6.82, 2.283, 15.529], [8.607, 5.472, 13.796], [6.145, 4.154, 15.987], [1.585, 1.933, 13.645], [10.157, 8.778, 14.779], [8.627, 9.316, 13.44], [6.926, 4.566, 14.207], [5.866, 4.362, 10.62], [9.295, 7.692, 19.171], [6.398, 7.772, 15.631], [0.454, 1.2, 15.556], [5.171, 4.005, 17.715], [3.617, 10.139, 16.652], [7.253, 6.547, 11.312], [7.039, 9.615, 15.009], [3.189, 0.739, 18.161], [4.776, 8.615, 16.258], [9.073, 9.74, 17.174]]}, "run_times": ["melt and quench of 2 cells with the learned potential PET-MAD, 64 runs (168 atoms): 2,312 to 5,656 s each on 4 vCPUs (AMD EPYC, Intel Xeon).", "r²SCAN relaxation in VASP, 128 runs (168 atoms): 1,260 to 5,704 s each on 16 vCPUs (AMD EPYC, Intel Xeon).", "HSE06 single point in VASP, 4 runs (168 atoms): 2,047 to 4,325 s each on 16 vCPUs (AMD EPYC)."]}